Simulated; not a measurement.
{"formula": "WFeGe", "space_group": "F-43m", "property": "band gap", "method": {"name": "HSE06, without phonons or spin–orbit coupling, but for the values that name the coupling", "program": "dft", "known_error": "In our tests on eight compounds of Cr, Fe, Co or Ni without moments, HSE06's gap was always wider than the measured one, by 0.5 to 2.3 eV, about as much as it lay above plain r²SCAN's."}, "notes": ["The change that spin–orbit coupling makes to the gap is from HSE06 made self-consistent with it.", "The remaining notes are on the crystal's structure and ground state.", "r²SCAN puts the magnetic metals Cr, Fe and Co too low in energy beside many of their compounds, so one that has been made can seem unstable, most of all where that element is among its competing phases."], "structure": {"cell": {"a": 5.589}, "sites": [["W", "4a", 0, 0, 0], ["Fe", "4c", 0.25, 0.25, 0.25], ["Ge", "4b", 0.5, 0.5, 0.5]], "relaxed_in": "r²SCAN", "starting_structure": "a calculated one from the Open Quantum Materials Database"}, "values": {"band_gap_eV": 0.83, "gap_type": "indirect", "valence_top_at": "L", "conduction_bottom_at": "X", "least_direct_gap_eV": 1.79, "least_direct_gap_at": "X", "band_gap_with_spin_orbit_eV": 0.81, "least_direct_gap_with_spin_orbit_eV": 1.61}, "ground_state": {"method": "r²SCAN", "program": "dft", "energy_above_hull_meV_per_atom": 75, "band_gap_eV": 0.36, "band_gap_with_spin_orbit_eV": 0.37, "magnetic_order": "none"}, "run_times": {"this_property": ["HSE06 single point with band energies, 2 runs (3 atoms): 7 s (5×5×5 k-mesh, bands at 2 k-points) and 9 s (7×7×7 k-mesh, bands at 3 k-points) on 16 vCPUs (AMD EPYC).", "HSE06+SOC single point with band energies (3 atoms, 5×5×5 k-mesh, bands at 2 k-points): 26 s on 16 vCPUs (AMD EPYC).", "Together these used 11 vCPU-minutes."]}}